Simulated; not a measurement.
{"formula": "PtS2", "space_group": "R-3m", "property": "point defect", "of": {"defect": "Se on S's site"}, "method": {"name": "HSE06 supercell at one k-point, with the atoms held where r²SCAN+rVV10 left them after a search in PBEsol, and corrected for its size", "program": "VASP 6.6.1, with our DFT code for the band gap and the permittivities, and pydefect 0.10.1 for the correction"}, "notes": ["Charges from +2 to −2 were calculated, in a supercell of 48 atoms whose images lie 9.8 Å apart. There, at one mean-value k-point, away from Γ, VASP relaxed 14 defect structures with PBEsol, and then, with r²SCAN+rVV10, the best at each charge that the defect held. A relaxation stops, often at its first step in the second functional, once it is predicted to gain under 4 meV more in the first or 8 meV in the second, and that gain is counted. One that runs out of steps may have up to 50 meV left. The size correction (after Kumagai and Oba) uses a static permittivity of 6.2 to 15.1 by axis.", "An electron that might trap itself beside it wasn't sought. Only the nearest neighbours are listed, so longer bonds may be left out.", "The remaining notes are on the crystal's structure and ground state.", "The gap in r²SCAN+rVV10 is typically 20 to 30% too narrow, by our tests."], "caution": "Some of these results are doubtful; see the notes after them.", "structure": {"cell": {"a": 3.529, "c": 16.569}, "sites": [["Pt", "3a", 0, 0, 0], ["S", "6c", 0, 0, 0.2583]], "relaxed_in": "r²SCAN+rVV10", "starting_structure": "a calculated one from the Open Quantum Materials Database"}, "values": {"host_band_gap_eV": 1.76, "stable_charges": [0], "transition_levels": []}, "ground_state": {"method": "r²SCAN+rVV10", "program": "our DFT code", "energy_above_hull_meV_per_atom": 9, "magnetic_order": "none"}, "notes_on_the_results": {"notes": ["VASP then ran HSE06 on two of the defect's structures and on the perfect cell, with the atoms held. Those are the states that were stable in r²SCAN or might become so, and the hybrid hasn't tested any other charge. The valence-band top is the perfect cell's highest level, moved by r²SCAN's step from its k-point to the true top, and the gap of 1.8 eV is HSE06's by our DFT code. These values leave out spin–orbit coupling, which widens the ground state's gap by 0.02 eV.", "A carrier is widely spread in the hybrid. In so small a cell its exchange with itself and the size correction then make its level too deep, so that isn't settled.", "A charge of +1 isn't counted, since its last carriers are probably the band's own, which only so small a cell holds near the defect.", "As the Fermi level rises through the gap, the defect's charge seems to go from +1 to 0. (+1/0) isn't settled, and came out 0.03 eV above the valence-band top and 1.73 eV below the conduction-band bottom. No negative state was found to be stable in the gap.", "Counting from the valence-band top, the study from r²SCAN+rVV10's energies, in the same gap, has no level in the gap.", "At a charge of 0, it has 3 Pt at 2.49 Å, where S had 3 Pt at 2.39 Å. At a charge of +1, with one unpaired electron, it has 3 Pt at 2.49 Å, where S had 3 Pt at 2.39 Å.", "At a charge of +1 a carrier has a wide orbital, which in so small a cell gains up to 0.14 eV too much by exchange with itself, so it may be bound that much less.", "The remaining notes are on the crystal's structure and ground state.", "The crystal lies 9 meV per atom above another structure of this formula, a measured one (COD 1541044) in space group P-3m1."], "on_the_method": {"known_error": "This sort of defect wasn't checked systematically, but donors' levels deeper than 0.1 eV were 0.3 eV from measured ones on average, and anion vacancies' 0.5 eV."}}, "run_times": {"this_property": ["Our DFT code, r²SCAN single point, 2 runs (3 atoms): 4 s (196 k-points) and 9 s (784 k-points) on 4 vCPUs.", "Our DFT code, r²SCAN single point with band energies, 2 runs (3 atoms, 196 k-points): 4 s (bands at 31 k-points) and 5 s (bands at 100 k-points) on 4 vCPUs (Intel Xeon).", "Our DFT code, HSE06 single point with band energies, 2 runs (3 atoms, 256 k-points): 11 s (bands at 1 k-point) and 16 s (bands at 4 k-points) on 16 vCPUs.", "Our DFT code, r²SCAN single point with band energies (3 atoms, 320 k-points, bands at 4 k-points): 4 s on 4 vCPUs (AMD EPYC).", "Our DFT code, r²SCAN DFPT Γ-point phonons, permittivity and Born charges with their ground state (3 atoms, 392 k-points, further k-points of its own for the field's response): 26 s on 4 vCPUs (Intel Xeon).", "pydefect, finite-size charge corrections, 13 runs: 2 to 3 s each on 4 vCPUs (AMD EPYC), summing to 31 s.", "Its runs, timed or not, include those on the perfect crystal, and the semilocal search for the defect's structures."]}}